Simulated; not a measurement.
{"formula": "La2TiVN5", "space_group": "Cmc2_1", "property": "orbital make-up of the electronic states", "method": {"name": "r²SCAN, with Löwdin's projections of the states", "program": "our DFT code", "known_error": "In our tests on 61 crystals, our DFT code and VASP agreed within 0.05 eV on a centre and 1 point on a share nine times in ten, but another choice of orbitals often changes a share by 10 to 60% of itself, and typically moves a centre by 0.1 eV, or by 0.3 for an early metal's d and 0.7 for a metal's p."}, "notes": ["Our DFT code projects the states on free atoms' orbitals, made orthogonal by Löwdin's method, and our own script averages over energy, so counts and shares are approximate.", "A shell's centre is the mean energy of the middle 80% of its filled states, over all its element's atoms, and its marks are the means around their 10% and 90% points. Its count includes its share of the bonds, so a formally empty shell has one too.", "What a shell has below the lowest energy that is counted, as in the 2s bands of N, O and F, is left out, so its count can be short.", "Energies are from the valence-band top, and states are counted down to −12 eV. A shell may have gaps between its marks, so its centre is a mean and needn't be a level. Weight in a distant band can pull a mark far out, and the centre too.", "The shares of the highest filled and the lowest empty state are means over any states that are degenerate with them. Those within 0.3 eV can differ, since a flatter band nearby can outweigh that state.", "The rest of the states lies in shells that aren't named, such as most elements' outer s, or in no orbital, as between the atoms. Most metals' empty p shells aren't projected on, so their neighbours' counts and shares take in part of that weight.", "The d shell of La is wide enough to take in part of the neighbours' states, so its weight in the filled states can be too high.", "The f shell of La is empty in the free atom, so its count is mixed in from other states, and its weight in the filled states depends much on the projection.", "r²SCAN puts the empty f levels of La too low, so their share of the lowest empty states can be too high."], "structure": {"cell": {"a": 3.32, "b": 14.193, "c": 10.419}, "sites": [["La", "4a", 0, 0.1173, 0], ["La", "4a", 0, 0.1345, 0.358], ["Ti", "4a", 0, 0.21, 0.6479], ["V", "4a", 0, 0.4431, 0.2375], ["N", "4a", 0, 0.0399, 0.6583], ["N", "4a", 0, 0.2924, 0.0272], ["N", "4a", 0, 0.3231, 0.2909], ["N", "4a", 0, 0.3386, 0.6711], ["N", "4a", 0, 0.4979, 0.8839]], "relaxed_in": "r²SCAN", "starting_structure": "a calculated one from the Alexandria database"}, "values": {"filled_shells": {"La 5d": {"electrons_per_atom": 1.4, "centre_eV": -2.48, "lower_mark_eV": -4.3, "upper_mark_eV": -0.9}, "La 4f": {"electrons_per_atom": 0.2, "centre_eV": -1.56, "lower_mark_eV": -3.3, "upper_mark_eV": -0.5}, "Ti 3d": {"electrons_per_atom": 2.2, "centre_eV": -2.35, "lower_mark_eV": -4.0, "upper_mark_eV": -1.0}, "V 3d": {"electrons_per_atom": 3.2, "centre_eV": -3.14, "lower_mark_eV": -4.1, "upper_mark_eV": -1.7}, "N 2p": {"electrons_per_atom": 4.0, "centre_eV": -2.22, "lower_mark_eV": -3.8, "upper_mark_eV": -0.7}}, "shares_within_0.3_eV_of_the_valence_band_top_percent": {"N 2p": 81, "La 5d": 7, "La 4f": 4, "Ti 3d": 3, "V 3d": 1, "the rest": 4}, "shares_within_0.3_eV_of_the_conduction_band_bottom_percent": {"La 5d": 50, "Ti 3d": 23, "N 2p": 10, "V 3d": 8, "La 4f": 5, "the rest": 4}, "shares_of_the_highest_filled_state_percent": {"N 2p": 84, "La 4f": 5, "Ti 3d": 3, "La 5d": 3, "V 3d": 1, "the rest": 3}, "shares_of_the_lowest_empty_state_percent": {"La 5d": 58, "Ti 3d": 26, "N 2p": 7, "La 4f": 4, "V 3d": 1, "the rest": 5}}, "ground_state": {"method": "r²SCAN", "program": "our DFT code", "energy_above_hull_meV_per_atom": 27, "magnetic_order": "none"}, "notes_on_the_results": {"notes": ["The remaining notes are on the crystal's structure and ground state.", "At its size, the gap in r²SCAN is typically 20 to 40% too narrow, by our tests, and can be under half the real one."]}, "run_times": {"this_property": ["Our DFT code, r²SCAN single point with density of states (18 atoms, 192 k-points, 1,734-point k-mesh for the density of states): 1.8 min on 16 vCPUs (AMD EPYC)."]}}